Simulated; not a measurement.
{"formula": "BaLaFeNbO6", "space_group": "I-4", "property": "effective masses", "method": {"name": "r²SCAN+U without spin–orbit coupling or phonons, as the bare bands' conductivity masses, averaged over each edge's carriers at 300 K", "program": "The DFT code and BoltzTraP2 26.3.1"}, "notes": ["A carrier's mass is the harmonic mean over directions.", "The distance to the next band is the least at one k-point, among the states within 0.1 eV of the edge.", "The masses are averaged over magnetic domains.", "The moments are held in their order, which a real crystal may have lost at 300 K. Another order, even of nearly the same energy, can halve or double a heavy mass.", "Values are capped at 50 mₑ. A heavier mass is only rough, and the interpolation's noise can make it far too light.", "These masses can depend strongly on the U, and with the same U two codes differed by a quarter in one of our tests. Real carriers in such a crystal may hop as small polarons, which are left out.", "The remaining notes are on the crystal's structure and ground state.", "In our tests on oxides, the gap in r²SCAN with a U missed measured ones by 0.5 eV on average, and was about as often too wide as too narrow.", "r²SCAN+U can choose the wrong magnetic order, or give one to a crystal that really has none."], "caution": "Some of these results are doubtful; see the notes after them.", "values": {"electron_mass_mₑ": 2.4, "electron_masses_by_direction_mₑ": {"in the ab plane": 2.8, "along c": 1.9}, "electron_density_of_states_mass_mₑ": 4.7, "effective_density_of_conduction_states_at_300_K_per_cm3": 2.5e+20, "distance_to_the_next_conduction_band_of_its_spin_eV": 0.08, "hole_mass_mₑ": 7.2, "hole_masses_by_direction_mₑ": {"in the ab plane": 4.8, "along c": "over 50"}, "hole_density_of_states_mass_mₑ": 13, "effective_density_of_valence_states_at_300_K_per_cm3": 1.2e+21, "distance_to_the_next_valence_band_of_its_spin_eV": 1.16}, "structure": {"cell": {"a": 5.759, "c": 8.1}, "sites": [["Ba", "2a", 0, 0, 0], ["La", "2b", 0, 0, 0.5], ["Fe", "2c", 0, 0.5, 0.25], ["Nb", "2d", 0, 0.5, 0.75], ["O", "4f", 0, 0.5, 0.503], ["O", "8g", 0.1843, 0.2098, 0.7282]], "relaxed_in": "r²SCAN+U (U = 2.5 eV on Fe)", "starting_structure": "a calculated one from the Alexandria database"}, "ground_state": {"method": "r²SCAN+U", "program": "dft", "energy_above_hull_meV_per_atom": 39, "magnetic_order": "antiferromagnetic"}, "notes_on_the_results": {"notes": ["Holes: 4.80 mₑ in the ab plane and 980 along c, with a harmonic mean of 7.18. Their density-of-states mass, with all bands and valleys, is 13.1 mₑ. At the edge's own wavevector, the next band of its spin lies 1.30 eV lower. Among the states within 0.1 eV of the edge, that vertical distance falls to about 1.16 eV.", "The magnetic cell is twice as large as the crystal's primitive cell. That folds the bands, so the next band can be the same one, brought from another wavevector.", "The remaining notes are on the crystal's structure and ground state.", "The lowest calculated mixture of competing phases rests on the fitted energy of Fe, with which that metal's compounds are usually off by 0.1 eV for each of its atoms, and seldom by over 0.3. Alloys and other metal-rich compounds of Fe are left out in r²SCAN+U, and one of them might lower the mixture."], "on_the_method": {"known_error": "We have no test on magnets or on bands as narrow as its holes', whose masses depend strongly on the functional and the U, and whose real carriers often hop as small polarons."}}, "run_times": {"this_property": ["r²SCAN+U single point with band energies, 6 runs (20 atoms, 256 k-points, spin-polarised): from 76 s (bands at 1 k-point) to 3.2 min (bands at 320 k-points) on 16 vCPUs (AMD EPYC), summing to 15 min.", "BoltzTraP2, band interpolation and Boltzmann transport (20 atoms, 10 bands, 649 irreducible k-points): 14 s on 4 vCPUs (AMD EPYC).", "Together these used 4.0 vCPU-hours."]}}